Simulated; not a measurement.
{"fragment": "Al(N(CH3)2)3", "formula": "AlC6H18N3", "covered_by": "acac*, 4 in the cell, or 2.4 a nm²", "abbreviations": {"acac": "acetylacetonate, C5H7O2"}, "face": "NiAl(110)", "about": "Part of a network of reactions for the thermal atomic layer deposition of NiAl on itself. The slab was cut from the crystal at rev-vdW-DF2's lattice (a = 2.881 Å), and is 6.2 Å thick, with its lowest 50% of atoms held and Al and Ni outermost. In rev-vdW-DF2 it had the lowest surface energy of 8 endings of 5 low-index faces that aren't polar, each in its smallest cell, at chemical potentials midway between those of the film's equilibria with its two neighbouring solids. In rev-vdW-DF2's tests of this slab with Cl, CO and an adatom, a finer k-mesh than the energies' moved an energy of adsorption by up to 0.02 eV (1.2%), a wider cell (where the site was the same) by 0.01 eV (1.1%), and more held layers by 0.04 eV (2.9%), where the percentages are of those energies' mean size.", "method": "Plane-wave PAW DFT in our DFT code. rev-vdW-DF2 made the structures and vibrations, from starts that learned potentials proposed, and r²SCAN+rVV10, optB88-vdW and RPBE are single points on those structures. optB88-vdW is close kin to rev-vdW-DF2, so their agreement shows little. RPBE has no dispersion, so it binds large fragments too weakly, to the slab and to each other. A star marks what is adsorbed. Energies are electronic, with no zero-point energy unless they say so. PET-MAD ran with D3 dispersion. The slab is Al56Ni56, with its lowest 56 atoms held, in a cell of 1.64 nm² by 27.5 Å, with a dipole correction. Its k-mesh is 2×2 shifted for structures and 3×3 for energies, which are extrapolated from a Gaussian smearing of 0.2 eV. Each energy had a search for lower electronic states. rev-vdW-DF2's also tested for a magnet, and the other methods have spin only where it found one. In a bond or a structure the slab's atoms are marked (s) and the layer's (l), and z is from the slab's highest atom under the layer alone. Atoms count as bonded within 1.22 times the sum of their covalent radii plus 0.1 Å, and hollows of different stacking aren't told apart. Wavenumbers are with the slab held still, so by the reduced mass the stretch of a bond to one of its atoms is too low, by up to about half where that atom is much the lighter. The layer is held still too, so the stretch of a heavy atom's bond to one of its light atoms can be several times too low. The layer's copies are spectators, and whatever the equation names is added to them. Every structure has that same count, which stay whole on the slab but are arranged anew, and its energy is taken against the layer alone, as its own search arranged it, which needn't be the lowest way. What is added can squeeze the spectators into the rest of a small cell, which can cost more than on a wide face at this coverage. Only a metal atom that is added, bare or in a complex, may bond to spectators, and not if one of its ligands is their like. Any other bond to one counts as another species, and so as another step. Whether such a layer would form, or last at a process's temperature, isn't tested here.", "the_layer_alone_in_rev-vdW-DF2": {"copies_by_their_bonds": {"O to 1 Al (×2)": 4}}, "known_errors": ["Against 9 binding energies of H, O and small molecules on Ru, Rh and Ir, derived from measurements, the mean absolute error was 0.33 eV (29% of the mean size) in rev-vdW-DF2, 0.49 (43%) in r²SCAN+rVV10, 0.33 (29%) in optB88-vdW and 0.29 (25%) in RPBE. In rev-vdW-DF2, all of them were too strong. RPBE's error is mostly that of NH₃ and two alkanes, which it binds too weakly or not at all. In rev-vdW-DF2, 7 differences between them of over 0.2 eV (0.61 on average) were 25% off, and 100% had the right sign. So rev-vdW-DF2 missed our pass mark (0.2 eV and 25%, with differences under 50% off and 85% right in sign). Trends between faces are barely tested. No measured case had a halogen, a precursor or a large ligand, or was on Mo or a compound.", "In all 26 whole reactions that were checked against tabulated enthalpies (of metal halides, carbonyls and RuO₄), all four methods put the way from the gaseous precursor to the film too far uphill, by a mean 1.6 to 1.9 eV a molecule (47% to 57% of the mean size). Their spread doesn't show this error, and how it's shared among the steps is unknown.", "That check is of clean faces. Among spectators only two values were checked, water's binding among O on Ru and CO's barrier to burning among O on Rh (with 0.44 of a layer, against the measured 0.5), and the mean absolute error was 0.18 eV (20% of the mean size) in rev-vdW-DF2, 0.33 (37%) in r²SCAN+rVV10, 0.18 (21%) in optB88-vdW and 0.27 (30%) in RPBE. These are too few for a pass.", "A lower arrangement may exist. A fragment that is no step's reactant has seldom had such a start.", "Of 161 random states and tops on covered faces, a search twice as long from another seed found one lower by over 0.1 eV for 29 (18%), by 1.12 eV at most, and only a higher one for 25. It found one for 1 of the 2 that had none.", "In 14 random cases with no spin in the narrower cells, VASP's r²SCAN+rVV10 gave the saddles' heights over their two ends within 0.008 eV of this program's on average (1.0% of their mean size), and 0.04 eV at worst."], "search": "The learned potential PET-MAD relaxed 56 starts, and then 32 changes to the lowest. The starts brought the free molecule down onto the layer or into a hole in it, or took its poses from the clean face, so a lower form may lie behind a barrier. Another learned potential relaxed the lowest again. DFT relaxed 4 of the proposed structures.", "reaction": "Al(N(CH3)2)3(g) → Al(N(CH3)2)3*", "its_energy_eV": {"covered": {"rev-vdW-DF2": -0.57, "r²SCAN+rVV10": -0.98, "optB88-vdW": -0.68, "RPBE": 3.83, "range": "4.81 eV, 317% of their mean size (0.41 eV without RPBE)", "signs": "differ, but only by RPBE's"}, "clean": {"rev-vdW-DF2": -2.57, "r²SCAN+rVV10": -2.76, "optB88-vdW": -2.69, "RPBE": -0.75}}, "rise_from_the_clean_face_eV": {"rev-vdW-DF2": 2.0, "r²SCAN+rVV10": 1.78, "optB88-vdW": 2.01, "RPBE": 4.58, "range": "2.80 eV, 108% of their mean size (0.23 eV without RPBE)", "signs": "agree"}, "entrance": {"about": "A rough estimate of what it costs to get through the layer. PET-MAD pressed the molecule through the layer onto the slab and lifted it off in several ways, and DFT relaxed only the highest point of the lowest one or two, with the height of its centre held and springs that keep its bonds from stretching far, which can raise it. A point whose layer then moved by over 0.8 Å is passed over, so the easiest way in may be lower. It lay 2.1 Å from the slab. That is no saddle, it includes any rearranging of the layer, and the factor has no entropy. The layer moved by up to 0.6 Å in that relaxation, so a point further in may lie higher.", "above_the_free_molecule_eV": {"rev-vdW-DF2": 0.27, "r²SCAN+rVV10": 0.02, "optB88-vdW": 0.08, "RPBE": 4.0, "range": "3.98 eV, 364% of their mean size (0.25 eV without RPBE)", "signs": "too near zero to tell"}, "°C": [200, 300, 400], "log10_Boltzmann_factor": {"rev-vdW-DF2": [-2.9, -2.4, -2.0], "r²SCAN+rVV10": [-0.3, -0.2, -0.2], "optB88-vdW": [-0.8, -0.7, -0.6], "RPBE": [-42.6, -35.2, -29.9], "range": [42.3, 35.0, 29.7], "range_without_RPBE": [2.6, 2.2, 1.8]}}, "in_rev-vdW-DF2": {"bonded": "Al to 2 Al and 1 Ni; N to 1 Al (×2)", "bonded_on_the_clean_face": "Al to 2 Al and 1 Ni; N to 1 Al (×2)", "bonds_to_the_slab_Å": {"Al1–Ni(s)": [2.46], "Al1–Al(s)": [2.83, 2.89], "N6–Al(s)": [2.06], "N24–Al(s)": [2.04]}, "own_bonds_Å": {"Al1–N6": 1.97, "C2–N6": 1.48, "N6–C7": 1.48, "Al1–N15": 1.86, "C11–N15": 1.45, "N15–C16": 1.44, "Al1–N24": 1.96, "C20–N24": 1.47, "N24–C25": 1.47}, "bader_charge_e": -0.37, "bader_charges_e": {"Al1": 2.21, "C2": 0.3, "N6": -1.47, "C7": 0.28, "C11": 0.35, "N15": -1.35, "C16": 0.35, "C20": 0.31, "N24": -1.48, "C25": 0.29}, "work_function_eV": {"the_layer_alone": 3.18, "with_it": 3.05}, "to_the_nearest_spectators_Å": ["H22–H(l) 1.94", "N15–H(l) 2.18", "H9–O(l) 2.20"], "structure_Å": "Al1 0.00 0.00 2.03; C2 2.87 -0.88 2.82; H3 2.77 -1.89 2.41; H4 3.92 -0.58 2.66; H5 2.67 -0.91 3.90; N6 1.96 0.05 2.11; C7 2.20 1.43 2.59; H8 2.08 1.49 3.68; H9 3.19 1.79 2.30; H10 1.47 2.10 2.12; C11 0.02 0.19 4.90; H12 1.00 -0.26 4.73; H13 0.15 1.03 5.62; H14 -0.61 -0.56 5.42; N15 -0.59 0.65 3.67; C16 -1.91 1.17 3.92; H17 -1.90 1.95 4.70; H18 -2.32 1.62 3.01; H19 -2.62 0.38 4.28; C20 0.28 -2.88 2.72; H21 1.27 -2.94 2.27; H22 -0.18 -3.87 2.61; H23 0.36 -2.63 3.80; N24 -0.54 -1.88 2.01; C25 -1.90 -1.96 2.56; H26 -2.35 -2.96 2.37; H27 -2.56 -1.21 2.08; H28 -1.89 -1.79 3.65; Al(s) 2.11 -0.18 0.06; Al(s) -0.31 -1.92 -0.02; Ni(s) -0.25 0.64 -0.33; H(l) -1.07 -5.52 3.09; H(l) -0.16 2.76 3.34; O(l) 5.18 1.16 1.64"}, "run_times": ["a search for a fragment's layers with the learned potential PET-MAD (224 atoms): 5,037 s on 16 vCPUs (AMD EPYC).", "anneals by molecular dynamics, and relaxations with a learned potential, and not DFT (168 atoms): 86 s on one shared H100.", "relaxations with a learned potential, and not DFT, 2 runs (168 to 196 atoms): 3 to 4 s each on one shared H100.", "rev-vdW-DF2 relaxation of a slab in our DFT code, 8 runs (168 to 196 atoms): 280 to 1,419 s each on 16 vCPUs (AMD EPYC, Intel Xeon).", "rev-vdW-DF2 single point on a slab in our DFT code, with a search for lower electronic states, 6 runs (168 to 196 atoms): 87 to 927 s each on 16 vCPUs (AMD EPYC, Intel Xeon).", "a search for a fragment's poses with the learned potential PET-MAD (140 atoms): 2,565 s on 16 vCPUs (AMD EPYC).", "a search for a fragment's poses among spectators with the learned potential PET-MAD (196 atoms): 3,585 s on 16 vCPUs (Intel Xeon).", "r²SCAN+rVV10 single point on a slab in our DFT code, with a search for lower electronic states, 4 runs (168 to 196 atoms): 252 to 577 s each on 16 vCPUs (AMD EPYC, Intel Xeon).", "optB88-vdW single point on a slab in our DFT code, with a search for lower electronic states, 4 runs (168 to 196 atoms): 88 to 275 s each on 16 vCPUs (AMD EPYC, Intel Xeon).", "RPBE single point on a slab in our DFT code, with a search for lower electronic states, 4 runs (168 to 196 atoms): 69 to 100 s each on 16 vCPUs (AMD EPYC).", "rev-vdW-DF2 force constants of an adsorbate by finite differences in our DFT code, 5 runs (196 atoms): 1,113 to 3,112 s each on 16 vCPUs (AMD EPYC, Intel Xeon).", "rev-vdW-DF2 relaxation with a molecule's height held in our DFT code, with the learned potential PET-MAD choosing the steps, 2 runs (196 atoms): 487 to 796 s each on 16 vCPUs (AMD EPYC, Intel Xeon).", "a run of our DFT code that needed more memory (196 atoms): 461 s on 16 vCPUs (Intel Xeon).", "rev-vdW-DF2 single point on a slab in our DFT code, with a search for lower electronic states (196 atoms): 434 s on 32 vCPUs (AMD EPYC)."]}